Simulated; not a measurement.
{"formula": "AgAlSiSe4", "space_group": "I-4", "property": "point defect", "of": {"defect": "Yb on Ag's site"}, "method": {"name": "r²SCAN+rVV10 supercell at one k-point, searched from several starting structures in PBEsol, corrected for its size, and set against HSE06's band edges", "program": "VASP 6.6.1, with our DFT code for the band edges and the permittivity, and pydefect 0.10.1 for the correction", "known_error": "Levels of a 4f shell weren't checked against measurement, but in r²SCAN Eu's lay 1.1 and 2.9 eV nearer the valence band, in two crystals, than an empirical model of spectra puts them; formation energies were 0.5 eV off for Schottky and Frenkel pairs, nearly all in halides, and a like calculation of neutral oxygen vacancies was 0.8 eV off."}, "notes": ["Charges from +2 to −3 were calculated, in a supercell of 56 atoms whose images lie 11.5 Å apart. There, at one mean-value k-point, away from Γ, VASP relaxed 26 defect structures with PBEsol, and then, with r²SCAN+rVV10, the best at each charge that the defect held. A relaxation stops, often at its first step in the second functional, once it is predicted to gain under 4 meV more in the first or 8 meV in the second, and that gain is counted. One that runs out of steps may have up to 50 meV left. The size correction (after Kumagai and Oba) uses a static permittivity of 8.5 to 8.7 by axis.", "Only the nearest neighbours are listed, so longer bonds may be left out.", "The remaining notes are on the crystal's structure and ground state.", "r²SCAN+rVV10 puts Cu's and Ag's filled d levels too high, so such a compound's gap is typically 0.6 to 1.1 eV too narrow, and can close."], "caution": "Some of these results are doubtful; see the notes after them.", "values": {"stable_charges": null, "transition_levels": null, "formation_energy_with_fermi_level_at_valence_band_top_eV": null, "formation_energy_with_fermi_level_in_mid_gap_eV": null}, "structure": {"cell": {"a": 5.766, "c": 10.184}, "sites": [["Ag", "2a", 0, 0, 0], ["Al", "2c", 0, 0.5, 0.25], ["Si", "2b", 0, 0, 0.5], ["Se", "8g", 0.2166, 0.2304, 0.6354]], "relaxed_in": "r²SCAN+rVV10", "starting_structure": "a guess, made by putting other elements into a structure that a learned potential had relaxed, and scaling its cell"}, "ground_state": {"method": "r²SCAN+rVV10", "program": "our DFT code", "energy_above_hull_meV_per_atom": 0, "magnetic_order": "none"}, "notes_on_the_results": {"notes": ["The band edges are HSE06's, by our DFT code, 2.9 eV apart. Aligned by the mean electrostatic potential, HSE06's valence-band top lies 0.40 eV below r²SCAN+rVV10's, and its conduction-band bottom 0.19 eV above r²SCAN+rVV10's, whose gap is 2.34 eV with the supercell's settings. Unless it is said below, a deep level stays put while those edges move, so its depth changes by that edge's shift.", "The defect's levels aren't settled, since at a charge of −1 a run didn't finish or didn't settle, and at a charge of −2 and −3 the whole cell rearranged. Started from the same rearrangement, the perfect supercell gains nothing that matters in PBEsol, so the rearrangement is the defect's own, and reaches too far for this cell.", "The study goes on without counting those runs of the defect, so none of the numbers below is settled. As the Fermi level rises through the gap, the defect's charge goes from +2 to +1, then −1. (+2/+1) lies 0.36 eV above the valence-band top and 2.58 eV below the conduction-band bottom. (+1/−1) lies 2.49 eV above the valence-band top and 0.44 eV below the conduction-band bottom. It takes more than one electron at once (negative U), and there the charge 0 lies 0.28 eV higher.", "At a charge of +1, it has 4 Se at 2.73 to 2.84 Å, where Ag had 4 Se at 2.64 Å, and lies 0.4 Å off the site. At a charge of +2, with one unpaired electron and 54% of the atoms' spin on one Yb, it has 4 Se at 2.75 Å, where Ag had 4 Se at 2.64 Å. At a charge of −1, it has 6 Se at 2.71 to 3.13 Å, where Ag had 4 Se at 2.64 Å, and lies 1.0 Å off the site.", "Formation energy, not settled: 1.50 eV with the Fermi level in mid-gap (−0.32 eV at the valence-band top and 2.08 eV at the conduction-band bottom), under the conditions of growth that favour the defect most, with chemical potentials, counted from the elements at 0 K, of −3.84 eV for Yb and 0.00 eV for Ag, in equilibrium with elemental Ag, solid Yb₃Se₄ (structure by analogy) and solid AlSiSe₃ (structure by analogy). Where the energy is below zero, the defect would form until it had moved the Fermi level.", "At a charge of −1 the defect can capture a hole from the valence-band top, which frees 2.21 eV. Its luminescence isn't settled, since its levels aren't, so these numbers are only for information. The atoms then move, by 8.6 amu^½ Å in mass-weighted distance, and give 0.40 eV to phonons, so the emission peaks at 1.82 eV. Of that relaxation, 0.05 eV is the correction for the cell's size, mostly for the ions' polarisation beyond it. The motion and its forces are only those within the cell. By the forces that set off that motion, the phonons' mean energy is 21 meV, and so the Huang–Rhys factor is 19. That makes the band 0.22 eV wide at half its height in the cold, and 0.35 eV at 300 K. The two states' parabolas cross 2.1 eV up, which is the classical barrier to capture without light. Any error in HSE06's gap passes into these energies. This capture is at the level (0/−1), 2.21 eV above the valence-band top and 0.73 eV below the conduction-band bottom. That isn't among the levels above, since the state at a charge of 0 misses being stable by 0.28 eV where it comes nearest. In that state, with one unpaired electron and 48% of the atoms' spin on two Si, one Se and one Yb, it has 6 Se at 2.70 to 3.17 Å, where Ag had 4 Se at 2.64 Å, and lies 0.9 Å off the site.", "At a charge of +2, +1, −1, −2 and −3 at least one starting structure didn't settle, or rearranged the whole cell, and is left out. Where Yb has a partly filled d or f shell, its levels are less sure, since r²SCAN misplaces such a shell. Spin–orbit coupling is left out, though it is strong in the f shell of Yb. Not every starting structure settled in the search for a distortion that traps an electron at a charge of +1, so a lower state at a charge of 0 may have been missed.", "These further numbers aren't settled. States at a charge of −2 and −3 aren't counted, since the whole cell rearranged. If they are counted, then by r²SCAN+rVV10's own states, at +2, +1, 0, −1, −2 and −3, (−1/−3) lies 0.07 eV below the conduction-band bottom, and the uncounted state at a charge of −2 misses being stable by 0.06 eV."]}, "run_times": {"this_property": ["Our DFT code, r²SCAN single point, 2 runs (7 atoms): 13 s (245 k-points) and 14 s (4×4×4 k-mesh) on 4 vCPUs (AMD EPYC).", "Our DFT code, r²SCAN single point with band energies, 2 runs (7 atoms, 4×4×4 k-mesh): 12 s (bands at 19 k-points) and 20 s (bands at 63 k-points) on 4 vCPUs (AMD EPYC).", "Our DFT code, HSE06 single point with band energies (7 atoms, 4×4×4 k-mesh, bands at 4 k-points): 25 s on 16 vCPUs (AMD EPYC).", "Our DFT code, r²SCAN single point with band energies (7 atoms, 5×5×5 k-mesh, bands at 4 k-points): 6 s on 4 vCPUs (AMD EPYC).", "Our DFT code, r²SCAN DFPT Γ-point phonons, permittivity and Born charges with their ground state (7 atoms, 5×5×5 k-mesh, further k-points of its own for the field's response): 29 s on 16 vCPUs (Intel Xeon).", "pydefect, finite-size charge corrections, 24 runs: 2 to 3 s each on 4 vCPUs, summing to 57 s.", "Its runs, timed or not, include those on the perfect crystal, and any on an element, but not those behind its hull of competing phases."]}}